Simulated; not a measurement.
{"formula": "Cs2KScBr6", "space_group": "Fm-3m", "property": "Bader charges", "method": {"name": "r²SCAN+rVV10, with Bader's analysis of the density", "program": "our DFT code", "known_error": "In our tests on over 100 crystals, our DFT code's and VASP's mean charges of an element differed by 0.01 e in the median, and by about 0.3 e at most, in perchlorates, where our DFT code's match a calculation with all the electrons."}, "notes": ["A Bader charge is not an oxidation state: in a salt it's usually smaller, and in an alloy it also counts how the atoms share the space.", "Our own script averages the atoms' charges, and gives any maximum of the density on a bond between two like atoms of a non-metal or metalloid to those atoms.", "The remaining notes are on the crystal's structure and ground state.", "The gap of a halide in r²SCAN+rVV10 is typically 25 to 35% too narrow, by our tests."], "structure": {"cell": {"a": 11.372}, "sites": [["Cs", "8c", 0.25, 0.25, 0.25], ["K", "4a", 0, 0, 0], ["Sc", "4b", 0.5, 0.5, 0.5], ["Br", "24e", 0.2686, 0, 0]], "relaxed_in": "r²SCAN+rVV10", "starting_structure": "a calculated one from the Materials Project"}, "values": {"mean_charges_e": {"Cs": 0.88, "K": 0.82, "Sc": 1.93, "Br": -0.75}, "mean_basin_volumes_Å3": {"Cs": 42.6, "K": 19.1, "Sc": 10.1, "Br": 41.9}}, "ground_state": {"method": "r²SCAN+rVV10", "program": "our DFT code", "energy_above_hull_meV_per_atom": 14, "magnetic_order": "none"}, "run_times": {"this_property": ["Our DFT code, r²SCAN+rVV10 single point with Bader charges (10 atoms, 5×5×5 k-mesh): 25 s on 4 vCPUs (Intel Xeon)."]}}